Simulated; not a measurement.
{"formula": "Ba2TiO4", "space_group": "P2_1/c", "property": "point defect", "of": {"defect": "Cl on O's site", "site": ["O", "4e", 0.1424, 0.6755, 0.6375]}, "method": {"name": "DD-RSH-CAM supercell at one k-point, with the atoms relaxed from where r²SCAN left them after a search in PBEsol, and corrected for its size, with r²SCAN's changes of energy in a larger supercell of 112 atoms", "program": "VASP 6.6.1, with our DFT code for the band gap and the permittivities, and pydefect 0.10.1 for the correction", "known_error": "Seventeen donors' levels were 0.19 eV from measured ones on average, but the six deeper than 0.1 eV were 0.4 off and the worst 1.7; those tests had no larger supercell and no relaxation in the hybrid."}, "notes": ["An element's sites are numbered in the order in which the structure lists them.", "The remaining notes are on the crystal's structure and ground state.", "In a wide-gap oxide of Ti, V, Nb, Ta, Mo or W, the gap in r²SCAN is typically 0 to 15% below the measured edge of absorption, by our tests."], "caution": "Some of these results are doubtful; see the notes after them.", "structure": {"cell": {"a": 6.148, "b": 7.682, "c": 11.873, "beta": 117.45}, "sites": [["Ba", "4e", 0.0251, -0.0011, 0.3007], ["Ba", "4e", 0.3069, 0.1594, 0.0743], ["Ti", "4e", 0.3434, 0.72, 0.0828], ["O", "4e", 0.1424, 0.6755, 0.6375], ["O", "4e", 0.2591, 0.6813, 0.4281], ["O", "4e", 0.2791, 0.0091, 0.5655], ["O", "4e", 0.3336, 0.2397, 0.8116]], "relaxed_in": "r²SCAN", "starting_structure": "a measured one from the Crystallography Open Database"}, "values": {"stable_charges": null, "transition_levels": null}, "ground_state": {"method": "r²SCAN", "program": "our DFT code", "energy_above_hull_meV_per_atom": 0, "magnetic_order": "none"}, "notes_on_the_results": {"notes": ["Charges from +1 to −3 were calculated, in a supercell of 56 atoms whose images lie 9.8 Å apart. There, at one mean-value k-point, away from Γ, VASP relaxed 52 defect structures with PBEsol, and then, with r²SCAN, the best at each charge that the defect held. A relaxation stops, often at its first step in the second functional, once it is predicted to gain under 4 meV more in the first or 8 meV in the second, and that gain is counted. One that runs out of steps may have up to 50 meV left. The size correction (after Kumagai and Oba) uses a static permittivity of 13.0 to 16.5 by axis. Each of three sites of O had its own search through the charges. The numbers here are for the site O1, on which the defect costs least in r²SCAN, to within 0.05 eV, at a charge of 0. Of the four sites that O has, only three were calculated.", "VASP then relaxed the perfect cell and five of the defect's structures in DD-RSH-CAM, on the same lattice. The perfect cell's atoms moved by up to 0.12 Å, which gained 0.41 eV, and the defect's structures were given the same moves beforehand. The valence-band top is the perfect cell's highest level, moved by r²SCAN's step from its k-point to the true top. The gap of 7.30 eV is DD-RSH-CAM's by our DFT code on r²SCAN's structure, plus the 0.06 eV by which relaxing widened it at the cell's k-point. DD-RSH-CAM's share of exact exchange falls from 100% at short range to 28% at long range, which is the inverse of the crystal's electronic permittivity, and is half way between at 0.4 Å. Where a band edge is made of d levels whose shell isn't full, DD-RSH-CAM's gap can be far too wide: by 1 to 3 eV in the monoxides from MnO to NiO (Liu et al., 2020, J. Phys.: Condens. Matter 32, 015502). In our tests it is 0.7 eV too wide in TiO₂, whose shell is empty, and in LiCoO₂, whose cobalt has no moment, it is 6.5 eV where HSE06 gives 4.2.", "With r²SCAN, VASP also relaxed the states that are stable or nearly so in a larger supercell, of 112 atoms whose images lie 13.1 Å apart, and corrected them likewise. That changed their energies by +0.01 eV at +1, −0.03 eV at 0, −0.07 eV at −1 and 0.00 eV at −2. DD-RSH-CAM wasn't run in that cell, and its energies at those charges are given the same changes.", "Its levels in DD-RSH-CAM aren't settled, since not every run finished soundly.", "Counting from the valence-band top, the study from r²SCAN's energies, in HSE06's gap of 5.7 eV, has (+1/0) at 4.35 eV; (0/−1) at 4.95 eV; (−1/−2) at 5.65 eV. That puts (+1/0) 1.39 eV, (0/−1) 0.79 eV and (−1/−2) 0.08 eV below HSE06's conduction-band bottom. Not all of that study's levels are settled.", "These further numbers aren't settled. A state at a charge of −3 isn't counted, since in the hybrid even the atoms far from the defect moved a long way. If it is counted, then by DD-RSH-CAM's own states, at +1, 0, −1, −2 and −3, (+1/0) lies 2.13 eV below the conduction-band bottom, (0/−2) lies 0.92 eV below the conduction-band bottom and the uncounted state at a charge of −3 misses being stable by 0.04 eV."]}, "run_times": {"this_property": ["Our DFT code, r²SCAN DFPT permittivity and Born charges with their ground state (28 atoms, 24 k-points, further k-points of its own for the field's response): 57 s on 16 vCPUs (AMD EPYC).", "Our DFT code, RPA@r²SCAN dielectric matrix at one q-point with its ground state (28 atoms, 2 k-points, 2,076 empty bands, 150 eV screening cutoff): 1.7 min on 16 vCPUs (AMD EPYC).", "Our DFT code, DD-RSH-CAM single point (28 atoms, 12 k-points): 2.0 min on 16 vCPUs (AMD EPYC).", "Our DFT code, DD-RSH-CAM's screened stand-in single point with band energies (28 atoms, 12 k-points, bands at 7 k-points): 5.8 min on 16 vCPUs (AMD EPYC).", "Our DFT code, r²SCAN single point (28 atoms, 24 k-points): 14 s on 4 vCPUs (AMD EPYC).", "Our DFT code, HSE06 single point with band energies (28 atoms, 12 k-points, bands at 7 k-points): 4.8 min on 16 vCPUs (AMD EPYC).", "Our DFT code, r²SCAN single point with band energies (28 atoms, 40 k-points, bands at 4 k-points): 10 s on 16 vCPUs (AMD EPYC).", "Our DFT code, r²SCAN DFPT Γ-point phonons, permittivity and Born charges with their ground state (28 atoms, 24 k-points, further k-points of its own for the field's response): 1.8 min on 16 vCPUs (AMD EPYC).", "pydefect, finite-size charge corrections, 60 runs: 2 to 3 s each on 4 vCPUs, summing to 2.2 min.", "Its runs, timed or not, include those on the perfect crystal, and the semilocal search for the defect's structures."]}}